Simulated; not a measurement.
{"formula": "ZrPtZn2", "space_group": "F-43m", "property": "optical response and colour of a metal", "method": {"name": "r²SCAN", "program": "dft", "known_error": "In our tests on 21 metals, its reflectance near 633 nm missed the measured one by 4 percentage points in the median, but by 19 to 28 in copper, TiN and AuAl₂, and in an earlier test by 38 in VN."}, "notes": ["The spectrum is that of independent particles, without local fields or spin–orbit coupling. The free electrons' damping isn't calculated, but taken as 0.1 eV. The transitions between bands are smeared by 0.1 eV, and their lifetimes, which would smooth peaks and dips, are left out.", "A reflectance is a flat surface's at normal incidence, and the colour is that of its mirror reflection in daylight. They and ε are means over polarisations. The film is free-standing and has that mean ε, and the sunlight is AM1.5G. The sphere is far smaller than the wavelength, and a value for a range is a mean over photon energy. The dip is the lowest clear local minimum from 390 to 750 nm, and its place is only rough.", "The lowest plasmon is taken as the first energy at which ε₁ rises through zero with an ε₂ under 2, or under 5 if that zero is sharp. The strongest peak of energy loss can lie far higher. Over 8 eV ε₁ often grazes zero, so the plasmon can be many eV wide, and another zero could have counted. Its energy hasn't been tested against measurement."], "structure": {"cell": {"a": 6.369}, "sites": [["Zr", "4a", 0, 0, 0], ["Pt", "4c", 0.25, 0.25, 0.25], ["Zn", "4b", 0.5, 0.5, 0.5], ["Zn", "4d", 0.75, 0.75, 0.75]], "relaxed_in": "r²SCAN", "starting_structure": "a calculated one from the Open Quantum Materials Database"}, "values": {"unscreened_plasma_energy_of_free_electrons_eV": 2.95, "lowest_plasmon_eV": 14.43, "interband_onset_eV": null, "reflectance_percent": {"450 nm": 48, "550 nm": 45, "633 nm": 56, "650 nm": 59}, "permittivity_at_633_nm": {"ε1": -2.0, "ε2": 20}, "dip_in_reflectance": {"wavelength_nm": 400, "reflectance_percent": 42}, "interband_ε2": {"0.5 eV": 1.2, "0.75 eV": 16, "1 eV": 23, "1.25 eV": 29, "1.5 eV": 35, "2 eV": 19, "3 eV": 14, "5 eV": 13}, "plasmonic_quality_−ε1/ε2_at_633_nm": 0.1, "colour_CIELAB": {"L*": 75, "a*": 6, "b*": 1, "C*": 6}, "sunlight_absorbed_by_an_opaque_piece_percent": 47, "daylight_through_a_10_nm_film_percent": 27, "absorption_of_a_small_sphere_in_water_um2_per_um3": {"400 to 700 nm": 13, "700 to 1350 nm": 2.9}, "mean_interband_ε2_from_800_to_2500_nm": 22}, "ground_state": {"method": "r²SCAN", "program": "dft", "energy_above_hull_meV_per_atom": 50, "magnetic_order": "none"}, "notes_on_the_results": {"notes": ["The mean ε₁ first rises through zero at 0.47 eV, but with an ε₂ of 8.9 that is too damped to count as a plasmon. The lowest zero that is sharp, or has little loss, is the plasmon at 14.43 eV.", "Up to 8 eV, the mean ε₂ of the transitions between bands has local peaks of 37 at 1.6 eV, 19 at 3.8 eV and 14 at 5.6 eV. It is already over 1 at 0.3 eV, the lowest energy that is looked at, so no onset is given. A clear window, in which it stays under 1 just above the plasmon, is looked for only where the plasmon lies under 5 eV.", "Between 0.5 and 5 eV, a small sphere of it in water absorbs with its most prominent peak at 4.28 eV, where its cross-section for each volume is 52 μm² per μm³ and ε is −1.7 + 8.5i. The sphere's plasmon needs ε₁ near −3.5 and a small ε₂."]}, "run_times": {"this_property": ["r²SCAN single point with independent-particle optics (4 atoms, 1,024 k-points, 59 bands, k·p interpolation between the k-points): 22 s on 4 vCPUs (AMD EPYC)."]}}